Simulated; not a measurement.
{"title": "H₂O breaking the Si–O back bond of (*O)₃SiCl, on α-cristobalite SiO₂(101) with 4.9 Cl per nm²", "sort": "cleavage of a back bond", "process": "chemical etching, by neutral molecules or atoms in a vacuum, with no ions, light or solvent", "equation": "(*O)₃SiCl + H₂O(g) → (*O)₂SiCl(OH) + *OH", "notation": "A star marks an atom that is bound to the rest of the solid, a dot a dangling bond, and (g) one molecule or atom in the gas.", "surface": "α-cristobalite SiO₂(101) with 4.9 Cl per nm².", "molecules": ["H₂O, water"], "series": [{"series": "A molecule breaks one of a surface atom's bonds (the proton's relay: none; the surface: α-cristobalite SiO₂(101) with 4.9 Cl per nm²; the site: 1; the bond: to *O (a back bond); the atom's end groups: Cl; the atom's bonds to the solid: 3)", "what_changes": "the etchant", "here": "H₂O"}, {"series": "A molecule breaks one of a surface atom's bonds (the etchant: H₂O; the proton's relay: none; the atom's end groups: Cl; the atom's bonds to the solid: 3; the kind of bond: one to the solid)", "what_changes": "the surface and its site, and where an atom has unlike bonds the one that breaks", "here": "α-cristobalite SiO₂(101) with 4.9 Cl per nm²; site 1; (*O)₃SiCl; bond to *O (a back bond)"}, {"series": "A molecule breaks one of a surface atom's bonds (the etchant: H₂O; the proton's relay: none; the surface: α-cristobalite SiO₂(101) with 4.9 X per nm²; the site: 1; the bond: to *O (a back bond); the atom's end groups: X; the atom's bonds to the solid: 3)", "what_changes": "the halogen X", "here": "Cl"}], "method": {"slab": "The slab was cut from the bulk crystal, with two sheets of tetrahedra. Its lowest layers are held at the bulk's places, and their cut bonds are capped with H. Its top was annealed with the learned potential PET-MAD-S 1.6, and r²SCAN+rVV10 then chose among several forms. For this record DFT relaxed all but the 40 held atoms of the slab's 104 (Si₃₂H₈O₅₆Cl₈), in a periodic cell of 12.86 by 12.86 Å at 99° (1.63 nm²) that is 25 Å high. The cell's sides and the held atoms' places were set beforehand, with our DFT code, another plane-wave PAW code.", "dft": "Plane-wave PAW DFT in VASP 6.6.1, with a cutoff of 500 eV, the Γ point alone, Gaussian smearing of 0.01 eV and a dipole correction. Each gas is one molecule in a box, at the same cutoff. The PAW datasets are VASP's Cl_h, H_GW, O_GW_new and Si, whose projectors are applied in real space on slabs. Structures were converged on r²SCAN+rVV10's own forces, to 0.03 eV/Å unless a doubt says otherwise, by our optimiser, in which a learned potential only chooses the next point. Each energy is then a single point from a fresh start, with its total moment held at a whole number. Where a closed shell on a slab had orbitals that polarise easily, or a narrow gap, a start with opposed moments was tried too, and a triplet if that won, if the gap was narrow or, in r²SCAN+rVV10, if one atom had filled and empty levels close together. A molecule with a small gap was tried at other total moments. Other methods began from r²SCAN+rVV10's moments, and on a slab kept an open shell's total. The lowest state is given, and that search can miss a lower one. The values in HSE06-D3(BJ), rev-vdW-DF2 and RPBE are such single points on r²SCAN+rVV10's structures, and not those methods' own minima or saddles. RPBE has no dispersion term, so can put a state that dispersion binds, as it does a large adsorbed molecule, far too high. Short launches in RPBE start each run, seed its spins, and print the charges of r²SCAN+rVV10's orbitals, which they then hold still. Their energies and forces, of which VASP can warn, aren't used. HSE06's exact exchange is on VASP's coarser grid (PRECFOCK = Fast), which by an estimate puts about 1% of such cases off by 0.02 to 0.05 eV, or over 10% of a small value.", "search": "Paths were searched with the potential PET-MAD (PET-MAD-S 1.6, learned from r²SCAN without spin), with D3(BJ) added. From 3 choices of reacting atoms it relaxed 102 poses with the bonds half made, tried to climb from 8 of them to saddles, and drove the bonds from 10 other starts, and found 18 paths, repeats included. 7 of the lowest paths were then tried in DFT. The record gives one that runs downhill from the gas if there is one, and otherwise the lowest, preferring those without side reactions. Each saddle has a negative curvature in DFT, and was followed down on both sides. A lower path, or another reaction altogether, may exist. Any barrier between the gas and the path's start wasn't searched for in DFT. Beside those counts, a second search from 29 new starts, with another learned potential, offered DFT two further paths. The path that is given came from it. The lowest product was also sought by a second search, from new starts.", "clusters": "A value “on a cluster” is the slab's in HSE06-D3(BJ), plus the named method's less HSE06-D3(BJ)'s on H7ClO4Si2, which is cut from each structure around the reacting atoms, with H on its 5 cut bonds. A gas is its own cluster. Those runs are PySCF's, all-electron and scalar-relativistic (X2C), with density fitting and no counterpoise correction. The functionals are in x2c-TZVPPall with added diffuse functions, and the VV10 and rVV10 terms are evaluated on densities that were converged without them. CCSD(T) is on restricted Hartree–Fock orbitals in x2c-TZVPPall, with a frozen core, and without the empty natural orbitals that MP2 and HSE06 hardly fill. MP2 adds those orbitals and the step to x2c-QZVPPall with diffuse functions, without extrapolating. Whatever the cluster leaves out, such as most of a molecule's binding by dispersion, stays the hybrid's. As a test of the cut, the change from r²SCAN+rVV10 to HSE06-D3(BJ) in the barrier differs by 0.06 eV between cluster and slab, or 4% of that value. In six steps of deposition, ωB97M-V's values on a cluster lay a mean 0.07 eV (6%) from its values on the whole slab in our DFT code, mostly binding more, and 0.19 eV (25%) for one adsorption.", "zero_point_terms": "They are harmonic, from the vibrations of 9 atoms at and around the reacting bonds, with all the others held. DFT's are from central differences of 0.03 Å, which soften the turning of an X–H, so that a free H₂'s or HF's reads up to about 200i cm⁻¹. "}, "known_errors": ["Where 17 saddles from the same search were set against experiments, mostly for small molecules on silicon and metals, r²SCAN+rVV10's energy from the gas was off by 0.38 eV on average (70% of their mean size), and too low in 16. Against seven measured activation energies of eliminations from silanes, halodisilanes and germanes in the gas, r²SCAN+rVV10 with zero-point terms was off by 0.18 eV on average (8%), and missed our mark on the changes between like reactions (0.28 eV off, or about 100% of their mean size). On those molecules ωB97M-V (7%) and CCSD(T) (5%) met our marks. The highest step of one atom's removal didn't predict the measured activation energies of eight whole etches of Si and SiO₂, and missed our mark. Three of those, all by halogens or their atoms, had a stage for which no path to a stable product was found, and the other five were off by 0.8 eV on average (about 80%). These checks, and any counts of repeated searches, are from calculations in our DFT code, another code. The quickest 26 of 28 steps that were searched afresh in both codes had the same sort of outcome, though in one a search found only a part of the path. Their r²SCAN+rVV10 barriers and other energies differed by a mean 0.018 eV (under 2%), and by at most 0.05 eV but for two reaction energies (0.13 and 0.28 eV), whose searches probably found different products. The other 2 weren't compared.", "In a random 44 steps with a whole barrier, a harder search from another seed moved that by a mean 0.04 eV (3%), and lowered no highest saddle by over 0.05 eV, but in two it found only a barrier 0.3 or 0.5 eV (5 or 48%) higher. Of eight with a partial or stray path, it lowered one by 1.05 eV (75% of those barriers' mean). Of 11 with no barrier, it gave a saddle in one. ", "Energies are electronic ones, extrapolated to no smearing, with no zero-point, thermal or entropy terms and no spin–orbit coupling. They hold for this slab and coverage, and the slab's size wasn't varied for this case."], "reacting_bonds": {"mechanism_searched": "The reacting Si atom gains OH, and the O atom from which it parts gains H.", "site_and_mechanism": "directly", "bonds_to_form": ["Si81–O105", "O57–H106"], "bonds_to_break": ["O105–H106", "Si81–O57"]}, "outcome": "Two saddles were found on the path.", "values": [{"quantity": "barrier", "definition": "The energy of saddle 2 less that of the path's start. It's the path's largest rise from a minimum to a later saddle.", "eV": {"r²SCAN+rVV10": 1.34, "CCSD(T) on a cluster": 1.53, "HSE06-D3(BJ)": 1.37, "rev-vdW-DF2": 1.25, "RPBE": 1.43, "ωB97M-V on a cluster": 1.4}, "agreement": "The slab's 3 methods with dispersion span 0.12 eV, or 9% of r²SCAN+rVV10's value.", "zero_point_term_to_add_eV": {"r²SCAN+rVV10": -0.05}}, {"quantity": "saddle's energy from the gas", "definition": "The energy of saddle 2 less that of the reactants apart. It's negative where the saddle lies below the gas's level.", "eV": {"r²SCAN+rVV10": 1.05, "CCSD(T) on a cluster": 1.34, "HSE06-D3(BJ)": 1.18, "rev-vdW-DF2": 1.04, "RPBE": 1.63, "ωB97M-V on a cluster": 1.21}, "agreement": "The slab's 3 methods with dispersion agree on the sign, and span 0.14 eV, or 13% of r²SCAN+rVV10's value. RPBE, without dispersion, has the same sign as r²SCAN+rVV10.", "zero_point_term_to_add_eV": {"r²SCAN+rVV10": 0.0}}, {"quantity": "reverse barrier", "definition": "The energy of saddle 2 less that of the path's end. It's the largest such rise on the way back from the path's end.", "eV": {"r²SCAN+rVV10": 1.19, "CCSD(T) on a cluster": 1.3, "HSE06-D3(BJ)": 1.19, "rev-vdW-DF2": 1.11, "RPBE": 1.2, "ωB97M-V on a cluster": 1.23}, "agreement": "The slab's 3 methods with dispersion span 0.08 eV, or 7% of r²SCAN+rVV10's value.", "zero_point_term_to_add_eV": {"r²SCAN+rVV10": -0.09}}, {"quantity": "largest rise", "definition": "Each method's own largest rise from one state to a later one, between the reactants and the products, among the states that it calculated. In r²SCAN+rVV10 it's from the path's start to saddle 2.", "eV": {"r²SCAN+rVV10": 1.34, "CCSD(T) on a cluster": 1.53, "HSE06-D3(BJ)": 1.37, "rev-vdW-DF2": 1.25, "RPBE": 1.63, "ωB97M-V on a cluster": 1.4}, "agreement": "The slab's 3 methods with dispersion span 0.12 eV, or 9% of r²SCAN+rVV10's value.", "zero_point_term_to_add_eV": {"r²SCAN+rVV10": -0.05}}, {"quantity": "adsorption energy", "definition": "The energy of the path's start less that of the reactants apart. It's negative where the gas binds, before it reacts. Only places near the reacting sites were searched.", "eV": {"r²SCAN+rVV10": -0.29, "CCSD(T) on a cluster": -0.18, "HSE06-D3(BJ)": -0.2, "rev-vdW-DF2": -0.21, "RPBE": 0.2, "ωB97M-V on a cluster": -0.19}, "agreement": "The slab's 3 methods with dispersion agree on the sign, and span 0.09 eV, or 31% of r²SCAN+rVV10's value. RPBE, without dispersion, has the opposite sign to r²SCAN+rVV10.", "zero_point_term_to_add_eV": {"r²SCAN+rVV10": 0.05}}, {"quantity": "reaction energy", "definition": "The energy of the path's end less that of the reactants apart. It's negative where the step releases energy. The product is the minimum in which this path ends, and may not be the lowest.", "eV": {"r²SCAN+rVV10": -0.14, "CCSD(T) on a cluster": 0.05, "HSE06-D3(BJ)": -0.01, "rev-vdW-DF2": -0.07, "RPBE": 0.43, "ωB97M-V on a cluster": -0.02}, "agreement": "The slab's 3 methods with dispersion agree on the sign, and span 0.13 eV, or 93% of r²SCAN+rVV10's value. RPBE, without dispersion, has the opposite sign to r²SCAN+rVV10. CCSD(T) on a cluster has the opposite sign to r²SCAN+rVV10.", "zero_point_term_to_add_eV": {"r²SCAN+rVV10": 0.09}}], "rate_constants": {"about": "log₁₀ of rates in s⁻¹ over one saddle at one site, by harmonic transition-state theory. Each takes its method's energies, and r²SCAN+rVV10's quantum vibrations of the atoms that the zero-point terms cover, with those under 50 cm⁻¹ raised to that. The spread is that of the methods with dispersion. It isn't the whole error, since tunnelling, other paths, anharmonic motion and the other atoms' entropy are left out. None is given where a barrier is too low for the theory, or from a molecule that the method binds by under 3kT. They haven't been checked against measurements, and aren't rates of growth or etching.", "tables": [{"of": "From the gas over saddle 2. It's for a free site and an ideal gas at 1 Torr, and holds while adsorbed molecules mostly desorb again. None is given where they would mostly fill the site.", "rates": [{"celsius": 25, "log10_per_second": {"r²SCAN+rVV10": -15.3, "CCSD(T) on a cluster": -20.2, "HSE06-D3(BJ)": -17.4, "rev-vdW-DF2": -15.1, "RPBE": -25.1, "ωB97M-V on a cluster": -18.0}, "spread_in_decades": 5.1}, {"celsius": 250, "log10_per_second": {"r²SCAN+rVV10": -7.8, "CCSD(T) on a cluster": -10.6, "HSE06-D3(BJ)": -9.0, "rev-vdW-DF2": -7.7, "RPBE": -13.4, "ωB97M-V on a cluster": -9.4}, "spread_in_decades": 2.9}, {"celsius": 600, "log10_per_second": {"r²SCAN+rVV10": -3.7, "CCSD(T) on a cluster": -5.4, "HSE06-D3(BJ)": -4.4, "rev-vdW-DF2": -3.7, "RPBE": -7.1, "ωB97M-V on a cluster": -4.6}, "spread_in_decades": 1.7}]}, {"of": "From the path's start over saddle 2. The molecule can desorb instead, so this doesn't rank gases by how readily they react.", "rates": [{"celsius": 25, "log10_per_second": {"r²SCAN+rVV10": -10.2, "CCSD(T) on a cluster": -13.3, "HSE06-D3(BJ)": -10.7, "rev-vdW-DF2": -8.7, "RPBE": null, "ωB97M-V on a cluster": -11.2}, "spread_in_decades": 4.6}, {"celsius": 250, "log10_per_second": {"r²SCAN+rVV10": -1.1, "CCSD(T) on a cluster": null, "HSE06-D3(BJ)": -1.4, "rev-vdW-DF2": -0.3, "RPBE": null, "ωB97M-V on a cluster": -1.7}}, {"celsius": 600, "log10_per_second": {"r²SCAN+rVV10": 3.7, "CCSD(T) on a cluster": null, "HSE06-D3(BJ)": null, "rev-vdW-DF2": null, "RPBE": null, "ωB97M-V on a cluster": null}}]}, {"of": "Backwards from the path's end over saddle 2.", "rates": [{"celsius": 25, "log10_per_second": {"r²SCAN+rVV10": -6.1, "CCSD(T) on a cluster": -7.9, "HSE06-D3(BJ)": -6.0, "rev-vdW-DF2": -4.6, "RPBE": -6.2, "ωB97M-V on a cluster": -6.7}, "spread_in_decades": 3.3}, {"celsius": 250, "log10_per_second": {"r²SCAN+rVV10": 2.0, "CCSD(T) on a cluster": 1.0, "HSE06-D3(BJ)": 2.0, "rev-vdW-DF2": 2.8, "RPBE": 1.9, "ωB97M-V on a cluster": 1.6}, "spread_in_decades": 1.8}, {"celsius": 600, "log10_per_second": {"r²SCAN+rVV10": 6.3, "CCSD(T) on a cluster": 5.7, "HSE06-D3(BJ)": 6.3, "rev-vdW-DF2": 6.8, "RPBE": 6.2, "ωB97M-V on a cluster": 6.1}, "spread_in_decades": 1.1}]}]}, "notes": ["A separate search over sites and conformers found no product of this equation alone that lies more than 0.05 eV below this path's."], "states": {"about": "All of these are r²SCAN+rVV10's, unless a key names another method. An atom's number is its place in the cell, and a bonded neighbour is any atom within about 1.3 times the sum of the covalent radii, which at a saddle can be a mere contact. Energies count from the surface before the step, with any arriving gas far away. An imaginary wavenumber is from DFT's curvature along a direction that the optimiser's model gave, so its size is roughly a lower limit. Stiff vibrations are the harmonic ones above 1300 cm⁻¹, of the atoms around the reacting bonds alone. A slab's gap and edges are those of the whole thin slab at its k-points, surface states and underside included, so they aren't the material's own. Where a molecule has no bound empty level, its LUMO is a state of its box. The dipole is the whole cell's, and is positive where its positive end is on top. Bader's charges are from VASP's smooth valence density, in basins that critic2 found, and in tests lay up to 0.23 e from those of our DFT code (about 6% of Si's, and 10% of H's). ", "in_order": [{"state": "the surface before the step", "is": "a minimum", "lengths_Å": {"Si81–O57": 1.62}, "bonded_neighbours_Å": {"O57": "Si53 1.61, Si81 1.62", "Si81": "O85 1.61, O78 1.61, O57 1.62, Cl101 2.01"}, "bader_charges_e": {"O57": -1.63, "Si81": 3.18}, "gap_eV": {"r²SCAN+rVV10": 6.8, "HSE06-D3(BJ)": 7.76}, "band_edges_from_the_vacuum_eV": {"r²SCAN+rVV10": {"highest_filled": -8.57, "lowest_empty": -1.77}, "HSE06-D3(BJ)": {"highest_filled": -9.28, "lowest_empty": -1.51}}, "dipole_e_Å": -0.62, "angles_deg": {"Si81–O57–Si53": 141}}, {"state": "the arriving gas", "is": "a molecule of H₂O", "lengths_Å": {"O105–H106": 0.96}, "stiff_vibrations_per_cm": [1629, 3778, 3882], "bonded_neighbours_Å": {"O105": "H106 0.96, H107 0.96", "H106": "O105 0.96"}, "bader_charges_e": {"O105": -1.25, "H106": 0.62}, "homo_lumo_gap_eV": {"r²SCAN+rVV10": 7.19, "HSE06-D3(BJ)": 7.95}}, {"state": "the path's start", "is": "a minimum", "energy_eV": -0.29, "lengths_Å": {"Si81–O105": 3.87, "O57–H106": 5.06, "O105–H106": 0.96, "Si81–O57": 1.61}, "stiff_vibrations_per_cm": [1620, 3750, 3859], "bonded_neighbours_Å": {"O57": "Si81 1.61, Si53 1.62", "Si81": "O78 1.61, O57 1.61, O85 1.61, Cl101 2.02", "O105": "H106 0.96, H107 0.96", "H106": "O105 0.96"}, "bader_charges_e": {"O57": -1.63, "Si81": 3.18, "O105": -1.27, "H106": 0.65, "sum over the atoms from the gas": 0.0}, "gap_eV": {"r²SCAN+rVV10": 6.05, "HSE06-D3(BJ)": 7.19}, "dipole_e_Å": -0.41}, {"state": "saddle 1", "is": "a saddle", "energy_eV": 0.5, "lengths_Å": {"Si81–O105": 1.92, "O57–H106": 2.44, "O105–H106": 0.98, "Si81–O57": 1.69}, "angles_deg": {"H106–O105–Si81": 121, "O57–Si81–O105": 84, "O105–H106–O57": 77, "Si81–O57–H106": 74}, "stiff_vibrations_per_cm": [1581, 3467, 3620], "bonded_neighbours_Å": {"O57": "Si53 1.60, Si81 1.69", "Si81": "O85 1.62, O78 1.64, O57 1.69, O105 1.92, Cl101 2.19", "O105": "H107 0.97, H106 0.98, Si81 1.92", "H106": "O105 0.98"}, "bader_charges_e": {"O57": -1.62, "Si81": 3.19, "O105": -1.41, "H106": 0.7, "sum over the atoms from the gas": -0.01}, "gap_eV": {"r²SCAN+rVV10": 5.95, "HSE06-D3(BJ)": 6.86}, "dipole_e_Å": -0.39}, {"state": "intermediate 1", "is": "a minimum", "energy_eV": 0.46, "lengths_Å": {"Si81–O105": 1.81, "O57–H106": 2.44, "O105–H106": 0.98, "Si81–O57": 1.7}}, {"state": "saddle 2", "is": "a saddle", "energy_eV": 1.05, "lengths_Å": {"Si81–O105": 1.75, "O57–H106": 1.34, "O105–H106": 1.12, "Si81–O57": 2.01}, "angles_deg": {"H106–O105–Si81": 87, "O57–Si81–O105": 72, "O105–H106–O57": 128, "Si81–O57–H106": 72}, "imaginary_wavenumber_per_cm": 829, "stiff_vibrations_per_cm": [2112, 3694], "bonded_neighbours_Å": {"O57": "Si53 1.62, Si81 2.01", "Si81": "O78 1.61, O85 1.61, O105 1.75, O57 2.01, Cl101 2.11", "O105": "H107 0.97, H106 1.12, Si81 1.75", "H106": "O105 1.12"}, "bader_charges_e": {"O57": -1.54, "Si81": 3.19, "O105": -1.43, "H106": 0.67, "sum over the atoms from the gas": -0.06}, "gap_eV": {"r²SCAN+rVV10": 6.12, "HSE06-D3(BJ)": 7.05}, "dipole_e_Å": -0.52}, {"state": "the path's end", "is": "a minimum", "energy_eV": -0.14, "lengths_Å": {"Si81–O105": 1.63, "O57–H106": 0.98, "O105–H106": 1.78, "Si81–O57": 3.02}, "stiff_vibrations_per_cm": [3508, 3779], "bonded_neighbours_Å": {"O57": "H106 0.98, Si53 1.61", "Si81": "O85 1.61, O78 1.61, O105 1.63, Cl101 2.02", "O105": "H107 0.96, Si81 1.63", "H106": "O57 0.98"}, "bader_charges_e": {"O57": -1.5, "Si81": 3.18, "O105": -1.49, "H106": 0.69, "sum over the atoms from the gas": -0.09}, "gap_eV": {"r²SCAN+rVV10": 6.64, "HSE06-D3(BJ)": 7.56}, "dipole_e_Å": -0.43}]}, "structures": {"about": "Positions in Å of the reacting groups and the atoms that hold them, with the vacuum along +z. The minima and saddles are r²SCAN+rVV10's. The slab is periodic in its plane, so two bonded atoms may be printed a cell apart.", "the path's start": "Si53 6.46 9.88 11.34; O57 5.41 11.02 11.79; O78 4.00 13.14 12.35; Si81 5.27 12.26 12.82; O85 6.61 13.16 12.84; Cl101 5.01 11.61 14.71; O105 8.71 11.66 14.49; H106 8.90 11.51 15.42; H107 7.85 12.10 14.47", "saddle 1": "Si53 6.45 9.91 11.36; O57 5.40 10.95 11.97; O78 4.12 13.02 12.25; Si81 5.34 12.26 13.05; O85 6.76 13.01 12.83; Cl101 4.71 13.24 14.89; O105 5.86 10.94 14.34; H106 5.65 9.99 14.20; H107 5.60 11.23 15.23", "saddle 2": "Si53 6.45 9.90 11.36; O57 5.36 10.91 11.98; O78 4.06 13.12 12.27; Si81 5.27 12.53 13.16; O85 6.79 12.90 12.77; Cl101 5.06 13.81 14.83; O105 4.86 11.12 14.12; H106 4.87 10.54 13.17; H107 4.08 11.16 14.70", "the path's end": "Si53 6.41 9.83 11.30; O57 5.20 10.83 11.65; O78 3.89 13.46 12.38; Si81 5.00 13.20 13.51; O85 6.48 13.27 12.89; Cl101 4.80 14.59 14.97; O105 4.83 11.71 14.15; H106 4.95 10.85 12.59; H107 4.05 11.54 14.69"}, "run_times": ["search for the lowest product with the learned potential PET-MAD and D3(BJ) (107 atoms): 324 s on 16 vCPUs (AMD EPYC).", "search for the step's paths with the learned potential PET-MAD and D3(BJ) (107 atoms): 951 s on 16 vCPUs (AMD EPYC).", "starts for a second search with the learned potential PET-MAD and D3(BJ) (107 atoms): 384 s on 8 vCPUs (AMD EPYC).", "searches for saddles and their ends with a learned potential, and not DFT (107 atoms): 47 s on one shared H100.", "single points on a second search's paths with the learned potential PET-MAD and D3(BJ) (107 atoms): 54 s on 4 vCPUs (Intel Xeon).", "first guesses at the step's saddles with the learned potential PET-MAD and D3(BJ) (107 atoms): 204 s on 16 vCPUs (Intel Xeon).", "relaxations with a learned potential, and not DFT (107 atoms): 50 s on one shared H100.", "checks of the proposed structures with the learned potential PET-MAD and D3(BJ) (107 atoms): 13 s on 8 vCPUs (Intel Xeon).", "single points of a molecule or a capped cluster in HSE06-D3(BJ), ωB97M-V, r²SCAN+rVV10, in a triple-zeta basis, in PySCF, 6 runs (3 to 14 atoms): 12 to 87 s each on 8 vCPUs (AMD EPYC).", "CCSD(T) of a molecule or a capped cluster in a triple-zeta basis, with MP2 in a quadruple-zeta one, in PySCF, 2 runs (3 to 11 atoms): 6 to 137 s each on 8 vCPUs (AMD EPYC).", "CCSD(T) of a molecule or a capped cluster in a triple-zeta basis, with MP2 in a quadruple-zeta one, in PySCF, 4 runs (14 atoms): 201 to 251 s each on 16 vCPUs (AMD EPYC, Intel Xeon)."]}